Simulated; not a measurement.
{"formula": "Bi2Te3", "space_group": "R3m", "property": "electric field gradients and quadrupole couplings", "method": {"name": "r²SCAN+rVV10", "program": "dft", "known_error": "In our tests on 74 crystals, 83 quadrupole couplings of various elements lay typically 10% from the measured ones, and within 25% four times in five, though small ones can be far off."}, "notes": ["The gradients are for atoms at rest. Vzz is the tensor's principal value of largest size. A coupling is the size of eQVzz/h, for the isotope's tabulated quadrupole moment Q (Stone, IAEA, INDC(NDS)-0833, 2021, and for Bi arXiv:2503.19488). A site's number counts its element's sites in the structure's order. The gradients are calculated with harder PAW data than usual, which can change the gradients at elements other than Bi by about a tenth.", "Spin–orbit coupling is left out, which can move the gradients at and beside Bi and Te. In our tests it moved some heavy elements' by next to nothing, and Bi's in Bi₂Se₃ by over half.", "The remaining notes are on the crystal's structure and ground state.", "The ground state's two gaps alone don't show whether spin–orbit coupling has inverted the bands.", "Without spin–orbit coupling, the gap in r²SCAN+rVV10 of a compound of Pb, Bi or Po can be far wider than the real one, as it is in PbTe and Bi₂Te₃.", "With spin–orbit coupling a gap in r²SCAN+rVV10 is usually too narrow, unless the bands are inverted, so it needn't be nearer the real one than the gap without."], "values": {"sites": {"Bi1": {"Vzz_1e21_V_per_m2": 2.78, "asymmetry": 0.0, "Vzz_axis": "along c", "isotope": "209Bi", "quadrupole_coupling_size_MHz": 28.3, "highest_NQR_line_MHz": 4.72}, "Bi2": {"Vzz_1e21_V_per_m2": 2.95, "asymmetry": 0.0, "Vzz_axis": "along c", "isotope": "209Bi", "quadrupole_coupling_size_MHz": 30.1, "highest_NQR_line_MHz": 5.01}, "Te1": {"Vzz_1e21_V_per_m2": -4.22, "asymmetry": 0.0}, "Te2": {"Vzz_1e21_V_per_m2": -3.32, "asymmetry": 0.0}, "Te3": {"Vzz_1e21_V_per_m2": 12.7, "asymmetry": 0.0}}}, "structure": {"cell": {"a": 4.371, "c": 32.132}, "sites": [["Bi", "3a", 0, 0, 0], ["Bi", "3a", 0, 0, 0.13], ["Te", "3a", 0, 0, 0.2799], ["Te", "3a", 0, 0, 0.5169], ["Te", "3a", 0, 0, 0.7318]], "relaxed_in": "r²SCAN+rVV10", "starting_structure": "a calculated one from the Alexandria database"}, "ground_state": {"method": "r²SCAN+rVV10", "program": "dft", "energy_above_hull_meV_per_atom": 10, "magnetic_order": "none"}, "notes_on_the_results": {"notes": ["By Löwdin's projections, Bi1's p orbital along the axis of Vzz holds 0.86 electrons, and the two across it 0.87 each on average; Bi2's p orbital along the axis of Vzz holds 0.85 electrons, and the two across it 0.87 each on average. These counts move charge from anions to cations, so they compare only between sites with like neighbours, and to about 0.03 electron. In our tests an imbalance of under 0.2 electron followed the gradient poorly.", "The remaining notes are on the crystal's structure and ground state.", "The crystal lies 10 meV per atom above another structure of this formula, a measured one (COD 9012064) in space group R-3m."]}, "run_times": {"this_property": ["r²SCAN+rVV10 single point with electric field gradients (5 atoms, 338 k-points, 800 eV cutoff): 38 s on 4 vCPUs (AMD EPYC).", "r²SCAN+rVV10 single point (5 atoms, 338 k-points): 19 s on 4 vCPUs (AMD EPYC).", "Together these used 3.8 vCPU-minutes."]}}